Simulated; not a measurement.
{"formula": "CoPuF5", "space_group": "C2/c", "property": "relaxed structure and formation energy", "method": {"name": "r²SCAN+U (U = 2.3 eV on Co)", "program": "dft", "known_error": "On oxides and halides with a U in our tests, it missed measured formation enthalpies by 0.03 eV per atom and volumes by 1% on average."}, "notes": ["A learned potential took the relaxation's first steps, and DFT finished it. No distortion of lower symmetry was looked for, except any that an order of spins or orbitals brings, so the crystal may be unstable against one.", "The values with spin–orbit coupling rest on a further run, with no atom moved and the spins started along c. All the others leave it out. With Pa to Cm we haven't tested the coupling's effect on the formation energy against measurement, and it can differ much between functionals and between programs.", "The hull is built from a list of measured and predicted phases of these elements, in the same method. Most of those were relaxed by a learned potential and then loosely by DFT, which in a few left the potential's cell as it was.", "The energies of the metals with a U, and of O₂, F₂ and Cl₂, each have a shift that is fitted to measured formation enthalpies.", "In our tests on fluorides of Cr and Co, the method favoured the metal's higher valence by about 0.2 eV per metal atom, which bears on the energy above the hull.", "The density takes Pu's mass number as 244.", "A label such as F1 counts that element's sites, in the structure's order.", "Our list of phases has no other structure of this formula, so none was compared.", "A partly filled 5f shell has several states in r²SCAN, and a calculation can end in one that is up to 0.1 eV per atom above the lowest, with another gap and another ranking of the magnetic orders.", "The moments on plutonium are the spins alone, without the orbital moment, which opposes the spin and is usually as large or larger. The real moments on plutonium, and their order, may be quite different, or they may vanish. With five 5f electrons plutonium's real moment is about 1 μB at most, and with six it is zero, so a larger spin here doesn't mean a larger real moment.", "Plutonium has no stable isotope, so this crystal is radioactive.", "Its gap is called direct or indirect in the zone of the magnetic cell, which is twice as large as the crystal's primitive cell and folds its bands. r²SCAN puts the filled 5f levels of plutonium too high and the empty ones too low, so the real gap may be much wider than r²SCAN's, as it was by 1.5 to 2 eV in our tests of three dioxides.", "With spin–orbit coupling a gap in r²SCAN+U is usually too narrow, so it needn't be nearer the real one than the gap without.", "r²SCAN+U can choose the wrong magnetic order, or give one to a crystal that really has none."], "caution": "Some of these results are doubtful; see the notes after them.", "values": {"formation_energy_eV_per_atom": -3.32, "energy_above_hull_meV_per_atom": 98, "band_gap_eV": 1.21, "gap_is_direct": true, "least_direct_gap_eV": 1.21, "density_g_per_cm3": 5.94, "volume_Å3_per_atom": 15.89, "magnetic_order": "antiferromagnetic", "kind_of_order_is_decided_in_this_method": true, "net_moment_μB_per_formula_unit": 0.0, "formation_energy_with_spin_orbit_eV_per_atom": -3.298, "band_gap_with_spin_orbit_eV": 1.02, "dimensions_of_bonding": 3, "is_polar": false, "nearest_neighbours_Å": {"Co–F": 1.98, "Pu–F": 2.24}, "neighbours": {"Co": "6 F (2 at 1.98, 2 at 2.07 and 2 at 2.08 Å) [CoF₆ octahedron, angles 79 to 101°]", "Pu": "7 F at 2.24 to 2.43 Å [distorted PuF₇ pentagonal bipyramid]", "F1": "2 Co at 2.07 Å (144° apart) and 1 Pu at 2.39 Å", "F2": "1 Co at 2.08 Å and 2 Pu at 2.37 and 2.43 Å", "F3": "1 Co at 1.98 Å and 1 Pu at 2.24 Å"}, "shortest_distances_of_other_pairs_Å": {"Co–Pu": 3.61, "Co–Co": 3.94, "Pu–Pu": 4.0}, "lowest_mixture_of_other_formulas": [{"formula": "PuF3", "space_group": "P6_3cm", "share_of_atoms": 0.571, "formation_energy_eV_per_atom": -4.209, "structure_is_by_analogy": true}, {"formula": "CoF2", "space_group": "P4_2/mnm", "share_of_atoms": 0.429, "formation_energy_eV_per_atom": -2.363, "structure_is_from": "the Materials Project"}], "energy_above_that_mixture_meV_per_atom": 98}, "structure": {"cell": {"a": 9.264, "b": 6.725, "c": 7.876, "beta": 114.93}, "sites": [["Co", "4a", 0, 0, 0], ["Pu", "4e", 0, 0.4498, 0.25], ["F", "4e", 0, 0.0942, 0.25], ["F", "8f", 0.015, 0.3065, 0.9741], ["F", "8f", 0.2344, 0.0295, 0.6245]], "relaxed_in": "r²SCAN+U (U = 2.3 eV on Co)", "before_relaxation": {"source": "a calculated one from the Alexandria database", "space_group": "C2/c", "cell": {"a": 9.309, "b": 6.796, "c": 7.913, "beta": 114.9}, "sites": [["Co", "4a", 0, 0, 0], ["Pu", "4e", 0, 0.4514, 0.25], ["F", "4e", 0, 0.0955, 0.25], ["F", "8f", 0.0122, 0.3067, 0.9721], ["F", "8f", 0.236, 0.0249, 0.6233]]}}, "notes_on_the_results": {"notes": ["Through its 6 F, Co shares edges with 2 Pu, and corners with 2 Co (Co–F–Co 144°) and 4 Pu. Through its 7 F, Pu shares edges with 2 Co and 2 Pu, and corners with 4 Co.", "The formation energy is relative to Co's fitted energy, distorted δ-Pu (not its usual form, antiferromagnetic in r²SCAN, unlike the real metal) and F₂'s fitted energy.", "Occupations of the d shells' natural orbitals, out of 1 for each spin, with U = 2.3 eV on Co: Co, majority 1.00 × 4, 0.99 and minority 1.00 × 2, 0.09, 0.07, 0.03.", "The electrons with a U may settle in several states, and this is the lowest that a search found in this cell.", "Its band edges weren't searched for again with spin–orbit coupling, so its gap with that may be too wide."]}, "run_times": {"relaxation_and_ground_state": ["The learned potential PET-OMat, first guess at the structure, which DFT may not use (14 atoms): 10 s on 4 vCPUs (AMD EPYC).", "r²SCAN+U single point, 12 runs (spin-polarised): from 25 s (14 atoms, 32 k-points, light settings) to 4.0 min (14 atoms, 48 k-points) on 4 vCPUs (Intel Xeon), summing to 18 min.", "r²SCAN+U single point, 9 runs (spin-polarised): from 17 s (28 atoms, 18 k-points, light settings) to 4.3 min (28 atoms, 120 k-points) on 16 vCPUs (Intel Xeon), summing to 13 min.", "r²SCAN+U search for the lowest filling of the orbitals, 2 runs (spin-polarised, light settings): 91 s (28 atoms, 8 k-points) and 6.4 min (14 atoms, 15 k-points) on 4 vCPUs (Intel Xeon).", "r²SCAN+U relaxation (14 atoms, 48 k-points, spin-polarised, 7 steps): 2.4 min on 16 vCPUs (Intel Xeon).", "r²SCAN+U single point with band energies, 3 runs (28 atoms, spin-polarised): from 55 s (18 k-points, bands at 12 k-points) to 8.4 min (120 k-points, bands at 116 k-points) on 16 vCPUs (Intel Xeon), summing to 17 min.", "r²SCAN+U+SOC single point with band energies (28 atoms, 18 k-points, bands at 12 k-points): 20 min on 16 vCPUs (Intel Xeon).", "Together these used 16 vCPU-hours."]}}